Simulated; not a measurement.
{"formula": "LuCuS2", "space_group": "P3m1", "property": "lattice thermal conductivity", "of": {"temperature_K": 300}, "method": {"name": "the phonons' Boltzmann equation with three-phonon, four-phonon and isotope scattering, and wave-like tunnelling between branches, on forces from r²SCAN", "program": "The DFT code, phono3py 4.13 and FourPhonon 1.3, with our own scripts for the force constants", "known_error": "In our test of r²SCAN near 300 K on 44 crystals that are bonded in three dimensions, it lay typically 13% above single crystals' measured values and 50% above polycrystals', and one in ten was off by a factor of 2."}, "notes": ["The crystal is taken as perfectly ordered, and any mixing of its elements on one kind of site, as in a solid solution, would usually lower the conductivity, and greatly if their masses differ widely.", "The conductivity is a mean over directions, for the perfect lattice as it is at 0 K, whether or not that survives to this temperature.", "The force constants were fitted to the forces in 150 randomly displaced supercells, with Born charges found by perturbation theory with r²SCAN.", "The strongest bonds set the cubic forces' share, which says little of a loosely held atom.", "The carriers' medians are weighted by the heat that each mode carries, and that of the free path needn't be the product of the other two. These medians follow whichever modes still carry the heat, so more scattering can raise them.", "Branches are counted from the lowest at each wavevector.", "The phonons' mesh has 3,971 wavevectors, and a listed mode's share of the heat is that of all its equivalent wavevectors together. The modes nearest Γ also stand for the longer waves that the mesh misses, so their shares, and those of the lowest frequencies, depend on the mesh. The four-phonon rates are sampled at random, so the lifetime and share of a mode that is scattered mostly that way can be far off.", "Tunnelling between branches is in the conductivity, and is left out of the shares of the heat and of the medians.", "Wavevectors q are in the reciprocal axes of the conventional cell.", "The remaining notes are on the crystal's structure and ground state.", "r²SCAN puts Cu's and Ag's filled d levels too high, so such a compound's gap is typically 0.6 to 1.1 eV too narrow, and can close."], "caution": "Some of these results are doubtful; see the notes after them.", "structure": {"cell": {"a": 3.839, "c": 6.069}, "sites": [["Lu", "1a", 0, 0, 0], ["Cu", "1b", "1/3", "2/3", 0.3935], ["S", "1b", "1/3", "2/3", 0.7696], ["S", "1c", "2/3", "1/3", 0.267]], "relaxed_in": "r²SCAN", "starting_structure": "a calculated one from the Materials Project"}, "values": {"conductivity_W_per_m_K": 5.5, "conductivity_by_axis_W_per_m_K": {"a": 6.0, "b": 6.0, "c": 4.4}, "isotopically_pure_conductivity_W_per_m_K": 5.5, "conductivity_in_100_nm_grains_W_per_m_K": 2.9, "conductivity_by_axis_within_one_100_nm_grain_W_per_m_K": {"a": 3.4, "b": 3.4, "c": 1.9}, "frequency_below_which_heat_is_carried_in_100_nm_grains_cm-1": {"50%": 52, "90%": 99}, "percent_of_heat_by_the_lowest_three_branches_in_100_nm_grains": 85, "lattice_thermal_diffusivity_mm2_per_s": 2.8, "isochoric_heat_capacity_MJ_per_m3_K": 1.98, "heat_carriers": {"median_free_path_nm": 74, "median_speed_km_per_s": 2.2, "median_lifetime_ps": 28, "percent_of_heat_capacity_that_carries_half_the_heat": 0.64}, "frequency_below_which_heat_is_carried_cm-1": {"50%": 38, "90%": 79}, "percent_of_heat_by_frequency_cm-1": {"0 to 20": 24, "20 to 40": 29, "40 to 60": 24, "60 to 80": 13, "80 to 100": 4, "100 to 120": 2, "over 120": 4}, "percent_of_heat_by_branch": {"1": 40, "2": 32, "3": 20, "4": 2, "5": 3, "6": 0, "7 to 12": 3}, "modes_that_carry_the_most_heat": [{"branch": 1, "at": "q = (1/19, 0, 0)", "equivalent_wavevectors": 6, "frequency_cm-1": 11, "speed_km_per_s": 2.2, "lifetime_ps": 590, "percent_of_heat": 7.6}, {"branch": 3, "at": "q = (1/19, 0, 0)", "equivalent_wavevectors": 6, "frequency_cm-1": 26, "speed_km_per_s": 4.8, "lifetime_ps": 52, "percent_of_heat": 3.3}, {"branch": 1, "at": "q = (0, 0, 1/11)", "equivalent_wavevectors": 2, "frequency_cm-1": 10, "speed_km_per_s": 2.0, "lifetime_ps": 660, "percent_of_heat": 2.5}, {"branch": 2, "at": "q = (0, 0, 1/11)", "equivalent_wavevectors": 2, "frequency_cm-1": 10, "speed_km_per_s": 2.0, "lifetime_ps": 660, "percent_of_heat": 2.5}, {"branch": 2, "at": "q = (1/19, 0, 1/11)", "equivalent_wavevectors": 6, "frequency_cm-1": 20, "speed_km_per_s": 2.8, "lifetime_ps": 130, "percent_of_heat": 2.4}, {"branch": 2, "at": "q = (0, 1/19, 1/11)", "equivalent_wavevectors": 6, "frequency_cm-1": 20, "speed_km_per_s": 2.7, "lifetime_ps": 130, "percent_of_heat": 2.2}, {"branch": 2, "at": "q = (1/19, 0, 0)", "equivalent_wavevectors": 6, "frequency_cm-1": 14, "speed_km_per_s": 2.7, "lifetime_ps": 110, "percent_of_heat": 2.2}, {"branch": 1, "at": "q = (1/19, 0, 1/11)", "equivalent_wavevectors": 6, "frequency_cm-1": 16, "speed_km_per_s": 2.2, "lifetime_ps": 150, "percent_of_heat": 1.7}], "heat_capacity_weighted_anharmonic_linewidth_percent_of_frequency": 3.1, "cubic_forces_at_classical_thermal_displacements_percent_of_harmonic": 21, "four_phonon_percent_of_heat_carrying_phonons_scattering": 16, "tunnelling_percent_of_conductivity": 2}, "ground_state": {"method": "r²SCAN", "program": "dft", "energy_above_hull_meV_per_atom": 0, "magnetic_order": "none"}, "notes_on_the_results": {"notes": ["The conductivity would be 26% higher without four-phonon scattering, and 1% lower in the relaxation-time approximation.", "Our own correction for the longest sound waves, which phono3py's mesh samples poorly, gives 13% of the conductivity.", "The grains' walls are taken to scatter every phonon. The conductivity in grains includes 0.09 W/(m K) of tunnelling, which was calculated again with the walls' scattering added to the modes' widths. The values by axis within one grain include tunnelling.", "By the fitted force constants, the lowest optical mode at Γ is 81 cm⁻¹, moving the atoms mostly perpendicular to c, with 69% of its kinetic energy on Cu and 26% on Lu; and the lowest mode of the waves that double the cell, at A, is 36 cm⁻¹, moving the atoms mostly perpendicular to c, with 61% of its kinetic energy on Lu, 22% on Cu and 17% on S. Under 40 cm⁻¹ the fit can be off by tens of cm⁻¹, and can hide a weak instability. A mode can be low because its atoms are heavy, so these shares needn't show which atom is held most loosely.", "A separate calculation of its harmonic spectrum, by frozen waves, found no imaginary mode at its own wavevectors."]}, "run_times": {"this_property": ["Drawing of randomly displaced supercells: 2 s on 4 vCPUs (AMD EPYC).", "r²SCAN single point, 144 runs: from 5 s (16 atoms, 20 k-points) to 5.8 min (32 atoms, 24 k-points) on 4 vCPUs, summing to 66 min.", "r²SCAN single point, 10 runs: from 9 s to 46 s (both of those: 28 atoms, 20 k-points) on 16 vCPUs, summing to 2.8 min.", "r²SCAN DFPT permittivity and Born charges with their ground state (4 atoms, 240 k-points, further k-points of its own for the field's response): 27 s on 4 vCPUs (Intel Xeon 6975P-C).", "phono3py and FourPhonon, phonon Boltzmann transport with three-phonon scattering and randomly sampled four-phonon processes, after a fit of force constants to given forces (4 atoms, 3,971 three-phonon q-points): 3.1 min on 16 vCPUs (Intel Xeon).", "Together these used 6.0 vCPU-hours."]}}